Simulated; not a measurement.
{"formula": "Co2WAl", "space_group": "P4/mmm", "property": "plasma frequency and Fermi velocity", "method": {"name": "r²SCAN", "program": "The DFT code and BoltzTraP2 26.3.1", "known_error": "In our tests on 28 metals, its plasma frequencies missed the measured ones by 13% in the median and were mostly too high, most of all in the magnets Fe and FeSn, at 1.7 and 2.6 times the measured."}, "notes": ["BoltzTraP2 interpolated the bands from 210 irreducible k-points. The sums over the Fermi surface are at 300 K, without spin–orbit coupling. The plasma frequency is Drude's, unscreened. All electrons are taken to have one mean free path λ, which isn't calculated. Correlations that make electrons heavier are left out.", "These are the figures of the magnetic order that is given, and can change much with that order.", "The remaining notes are on the crystal's structure and ground state.", "r²SCAN puts the magnetic metals Cr, Fe and Co too low in energy beside many of their compounds, so one that has been made can seem unstable, most of all where that element is among its competing phases.", "r²SCAN can give a metal moments that are too large, or that the real one lacks, and can choose the wrong order."], "values": {"plasma_frequency_eV": 4.58, "rms_fermi_velocity_1e5_m_per_s": 5.76, "resistivity_times_mean_free_path_1e-16_ohm_m2": 14.6, "lowest_plasma_frequency_eV": 3.87, "highest_plasma_frequency_eV": 4.89, "resistivity_times_mean_free_path_along_best_axis_1e-16_ohm_m2": 13.1, "resistivity_times_mean_free_path_along_worst_axis_1e-16_ohm_m2": 18.6}, "structure": {"cell": {"a": 2.757, "c": 6.514}, "sites": [["Co", "2g", 0, 0, 0.267], ["W", "1c", 0.5, 0.5, 0], ["Al", "1d", 0.5, 0.5, 0.5]], "relaxed_in": "r²SCAN", "starting_structure": "a calculated one from the Alexandria database"}, "ground_state": {"method": "r²SCAN", "program": "dft", "energy_above_hull_meV_per_atom": 65, "magnetic_order": "antiferromagnetic"}, "notes_on_the_results": {"notes": ["The plasma frequency is 4.89 eV in the ab plane and 3.87 along c, with a root mean square of 4.58. On their own k-mesh, these sums have 0.30 states per eV and atom at the Fermi level.", "The resistivity times λ is 13.1 × 10⁻¹⁶ Ω m² in the ab plane and 18.6 along c, with a harmonic mean of 14.6."]}, "run_times": {"this_property": ["r²SCAN single point with band energies, 3 runs (8 atoms, 972 k-points, spin-polarised): from 11 s (bands at 87 k-points) to 30 s (bands at 320 k-points) on 16 vCPUs (AMD EPYC), summing to 57 s.", "BoltzTraP2, band interpolation and Boltzmann transport, 2 runs (8 atoms, 12 bands): 8 s (87 irreducible k-points) and 9 s (210 irreducible k-points) on 4 vCPUs (AMD EPYC).", "Together these used 16 vCPU-minutes."]}}